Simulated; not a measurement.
{"material": "amorphous Zr₁O₁.₇₁N₀.₁₉ on 4H-SiC", "family": "amorphous insulators on GaN and silicon carbide", "design": {"channel": "4H-SiC", "host": "Zr", "guest": null, "share": 0.4, "nitrogen": 0.1}, "what": "one cell of amorphous Zr₁O₁.₇₁N₀.₁₉", "formula": "Zr34N6O59", "method": "Quenched from the melt with the learned potential PET-MAD, which also gave the vibrations, and relaxed with its cell in r²SCAN (our DFT code). The gap with vibrations is from one snapshot, so its difference from the gap at rest is noisy. A gap is at Γ. It passes over one filled level for every 20 anions, and up to as many empty ones that are spread over fewer than ten atoms. The optical permittivity is from r²SCAN in VASP.", "check_against_measurements": {"summary": "Barriers for holes were compared with 18 photoemission values from three groups, mostly of simple oxides on GaN. A change of insulator within one group's values was 0.63 eV off, against 1.03 eV for predicting no change, but among the metal oxides alone it was hardly better than predicting no change. Barriers for electrons failed the same check (1.6 eV off, no better than no change), and oxynitrides, the interface's own dipole and the other properties are unchecked.", "properties": {"barrier for holes": {"bar": "missed, with an error in a change of 0.63 eV, where 0.5 was allowed and predicting no change gives 1.03", "least_change_taken_as_resolved": "0.65 eV"}}, "failed": {"barrier for electrons": "an error in a change of 1.63 eV, against a bar of 0.50 and 1.60 for predicting no change"}}, "caveats": ["The hybrid's gaps of these glasses can miss those of real films by about 2 eV either way. Silica's is 9.9 eV against a measured 8.9 (Afanas'ev and Stesmans, 2000), and MgO's barriers on GaN are 2.3 eV for holes and 0.1 for electrons, against a measured 1.2 and 2.8 (Supardan and colleagues, 2019)."], "caution": "Some of these results are doubtful; see the notes after them.", "quench_ps": 13.8, "partly_crystallised": false, "density_g_cm3": 5.235, "optical_permittivity_zz": 4.8, "gap_ev": {"r2scan": 3.55, "hse06": 4.455, "dielectric_dependent_pbe0": 4.86, "dielectric_dependent_pbe0_with_vibrations": 4.627}, "cations": {"Zr": {"anions_around": 6.5, "median_bond_angstrom": 2.141}}, "largest_force_left_ev_angstrom": 0.013, "structure_from_learned_potential": {"lattice_angstrom": [[11.044, 0.0, 0.0], [0.0, 11.044, 0.0], [0.0, 0.0, 11.044]], "sites_fractional": [["O", 0.22, 0.7756, 0.8826], ["Zr", 0.0189, 0.7795, 0.1973], ["Zr", 0.3182, 0.6698, 0.7446], ["O", 0.2492, 0.0753, 0.4868], ["O", 0.7193, 0.8119, 0.0191], ["O", 0.3805, 0.6499, 0.3626], ["O", 0.4655, 0.5569, 0.7105], ["Zr", 0.699, 0.1112, 0.2279], ["O", 0.1729, 0.245, 0.8622], ["O", 0.4248, 0.8181, 0.7061], ["Zr", 0.0875, 0.179, 0.705], ["O", 0.4182, 0.623, 0.9345], ["O", 0.2801, 0.8527, 0.4177], ["O", 0.6789, 0.9825, 0.6475], ["N", 0.5883, 0.9402, 0.2156], ["Zr", 0.0746, 0.5933, 0.9186], ["O", 0.0293, 0.6445, 0.5379], ["O", 0.2236, 0.5263, 0.8398], ["Zr", 0.6464, 0.5828, 0.6858], ["O", 0.4414, 0.3099, 0.9278], ["O", 0.144, 0.854, 0.0841], ["Zr", 0.3165, 0.9412, 0.6024], ["O", 0.9772, 0.4351, 0.9058], ["O", 0.7814, 0.2713, 0.2837], ["Zr", 0.7173, 0.7966, 0.2059], ["O", 0.0616, 0.128, 0.3605], ["O", 0.6859, 0.5374, 0.8694], ["N", 0.1984, 0.7875, 0.6304], ["Zr", 0.5106, 0.5685, 0.2559], ["O", 0.6046, 0.4149, 0.2985], ["Zr", 0.3393, 0.4539, 0.9892], ["Zr", 0.0424, 0.2725, 0.9842], ["O", 0.1177, 0.6562, 0.297], ["O", 0.9918, 0.6253, 0.0893], ["O", 0.8645, 0.7267, 0.3032], ["O", 0.0229, 0.0839, 0.0053], ["O", 0.1778, 0.3759, 0.0585], ["Zr", 0.8081, 0.403, 0.8354], ["O", 0.2997, 0.0523, 0.9852], ["O", 0.7877, 0.4546, 0.6663], ["O", 0.6284, 0.7462, 0.7975], ["Zr", 0.7915, 0.1203, 0.7176], ["Zr", 0.1839, 0.2623, 0.4159], ["O", 0.7643, 0.115, 0.0563], ["O", 0.6834, 0.5972, 0.1412], ["Zr", 0.4574, 0.8283, 0.3296], ["Zr", 0.1498, 0.9645, 0.9202], ["O", 0.128, 0.413, 0.3429], ["Zr", 0.6009, 0.6803, 0.9689], ["Zr", 0.2036, 0.6796, 0.4649], ["O", 0.4471, 0.0468, 0.6977], ["Zr", 0.318, 0.7581, 0.0473], ["O", 0.7284, 0.686, 0.5691], ["O", 0.7226, 0.2038, 0.5668], ["Zr", 0.0218, 0.7957, 0.6826], ["Zr", 0.6243, 0.0497, 0.4899], ["O", 0.5771, 0.4451, 0.5443], ["N", 0.2065, 0.0353, 0.7467], ["O", 0.6975, 0.2546, 0.8109], ["O", 0.9204, 0.8505, 0.5447], ["Zr", 0.3977, 0.4214, 0.5926], ["Zr", 0.865, 0.6488, 0.4657], ["O", 0.525, 0.0813, 0.9101], ["Zr", 0.1062, 0.495, 0.1899], ["N", 0.4073, 0.4399, 0.1617], ["Zr", 0.9387, 0.0028, 0.4419], ["O", 0.4773, 0.7118, 0.14], ["Zr", 0.3587, 0.1548, 0.8226], ["Zr", 0.4433, 0.285, 0.2659], ["O", 0.2918, 0.1711, 0.2669], ["Zr", 0.6073, 0.2398, 0.9771], ["Zr", 0.5629, 0.922, 0.7906], ["Zr", 0.2123, 0.0048, 0.322], ["N", 0.7685, 0.0134, 0.3804], ["O", 0.3597, 0.3423, 0.4293], ["O", 0.0586, 0.8999, 0.3365], ["O", 0.6093, 0.7209, 0.3399], ["Zr", 0.789, 0.4315, 0.1921], ["O", 0.9836, 0.9069, 0.8457], ["O", 0.7429, 0.9987, 0.8501], ["Zr", 0.7016, 0.3486, 0.4519], ["O", 0.4732, 0.8579, 0.961], ["N", 0.537, 0.1772, 0.1398], ["O", 0.2242, 0.603, 0.0724], ["O", 0.4808, 0.9377, 0.475], ["Zr", 0.8586, 0.9701, 0.9835], ["O", 0.9758, 0.6621, 0.7922], ["O", 0.5761, 0.1967, 0.3834], ["O", 0.9606, 0.3847, 0.1452], ["O", 0.7356, 0.3649, 0.0279], ["O", 0.9482, 0.0873, 0.6132], ["O", 0.1323, 0.2958, 0.584], ["O", 0.9323, 0.2242, 0.8137], ["Zr", 0.4644, 0.0087, 0.0828], ["O", 0.3687, 0.286, 0.6971], ["O", 0.8198, 0.4839, 0.3872], ["O", 0.2751, 0.5615, 0.5846], ["O", 0.3416, 0.9099, 0.1946], ["O", 0.8796, 0.8996, 0.152]]}, "structure_after_r2scan": {"lattice_angstrom": [[10.98, -0.582, 0.589], [-0.582, 10.902, -0.067], [0.589, -0.067, 11.007]], "sites_fractional": [["O", 0.209, 0.7519, 0.8897], ["Zr", 0.0051, 0.7727, 0.2082], ["Zr", 0.3091, 0.664, 0.7404], ["O", 0.2318, 0.07, 0.5052], ["O", 0.7227, 0.8204, 0.0066], ["O", 0.3503, 0.6465, 0.3443], ["O", 0.4395, 0.5408, 0.7124], ["Zr", 0.7186, 0.1217, 0.2201], ["O", 0.1839, 0.2467, 0.8702], ["O", 0.4261, 0.817, 0.7004], ["Zr", 0.1308, 0.1736, 0.7079], ["O", 0.4074, 0.6241, 0.9333], ["O", 0.2667, 0.8484, 0.4194], ["O", 0.7079, 0.9882, 0.6354], ["N", 0.5963, 0.9483, 0.1953], ["Zr", 0.0715, 0.5814, 0.9372], ["O", 0.011, 0.6287, 0.5626], ["O", 0.2134, 0.5122, 0.848], ["Zr", 0.6255, 0.5765, 0.6812], ["O", 0.4397, 0.3205, 0.8954], ["O", 0.1511, 0.8371, 0.0916], ["Zr", 0.3187, 0.9375, 0.6016], ["O", 0.9775, 0.4142, 0.9048], ["O", 0.7663, 0.2937, 0.2768], ["Zr", 0.7162, 0.8036, 0.2011], ["O", 0.0667, 0.1261, 0.3629], ["O", 0.6555, 0.5323, 0.8689], ["N", 0.1918, 0.7757, 0.6392], ["Zr", 0.4971, 0.5677, 0.2519], ["O", 0.6057, 0.4383, 0.3017], ["Zr", 0.3256, 0.4384, 0.9843], ["Zr", 0.0234, 0.2517, 0.9946], ["O", 0.0778, 0.6506, 0.3181], ["O", 0.9596, 0.5983, 0.1142], ["O", 0.8391, 0.7386, 0.3164], ["O", 0.0471, 0.0631, 0.012], ["O", 0.171, 0.3565, 0.0817], ["Zr", 0.8227, 0.4628, 0.8297], ["O", 0.3149, 0.0404, 0.9808], ["O", 0.7888, 0.4943, 0.6552], ["O", 0.6277, 0.7463, 0.7875], ["Zr", 0.8109, 0.139, 0.7207], ["Zr", 0.1863, 0.2692, 0.4117], ["O", 0.8355, 0.1323, 0.067], ["O", 0.6749, 0.6175, 0.1357], ["Zr", 0.4458, 0.8324, 0.3176], ["Zr", 0.157, 0.9482, 0.9294], ["O", 0.1288, 0.4207, 0.3607], ["Zr", 0.5933, 0.6856, 0.9677], ["Zr", 0.1885, 0.6627, 0.469], ["O", 0.4767, 0.0473, 0.6817], ["Zr", 0.3169, 0.753, 0.0478], ["O", 0.6983, 0.6825, 0.5476], ["O", 0.7347, 0.221, 0.5679], ["Zr", 0.0107, 0.7726, 0.6933], ["Zr", 0.6236, 0.0625, 0.5024], ["O", 0.5637, 0.4277, 0.5566], ["N", 0.2254, 0.0238, 0.7556], ["O", 0.7384, 0.2852, 0.8173], ["O", 0.9231, 0.8413, 0.5611], ["Zr", 0.3704, 0.4083, 0.5928], ["Zr", 0.8604, 0.6525, 0.4741], ["O", 0.5416, 0.1078, 0.8976], ["Zr", 0.0844, 0.4808, 0.2079], ["N", 0.4382, 0.4242, 0.1305], ["Zr", 0.9261, 0.0006, 0.4534], ["O", 0.4676, 0.7124, 0.1352], ["Zr", 0.3776, 0.1465, 0.8192], ["Zr", 0.4673, 0.2857, 0.2621], ["O", 0.3064, 0.1702, 0.2761], ["Zr", 0.598, 0.2904, 0.9666], ["Zr", 0.5758, 0.9216, 0.7785], ["Zr", 0.2121, 0.0018, 0.3339], ["N", 0.7692, 0.0254, 0.3736], ["O", 0.366, 0.3689, 0.4106], ["O", 0.0468, 0.9006, 0.3385], ["O", 0.5843, 0.7295, 0.3352], ["Zr", 0.7894, 0.4629, 0.1847], ["O", 0.99, 0.8861, 0.8501], ["O", 0.7469, 0.0068, 0.8494], ["Zr", 0.6996, 0.354, 0.4525], ["O", 0.482, 0.8626, 0.9539], ["N", 0.5666, 0.1893, 0.1266], ["O", 0.2072, 0.5907, 0.0842], ["O", 0.4765, 0.9447, 0.4622], ["Zr", 0.8661, 0.9705, 0.9697], ["O", 0.9513, 0.6313, 0.8232], ["O", 0.5712, 0.1999, 0.3943], ["O", 0.9509, 0.3675, 0.1467], ["O", 0.7433, 0.4025, 0.0237], ["O", 0.9646, 0.1058, 0.6045], ["O", 0.1647, 0.3141, 0.5858], ["O", 0.9604, 0.1721, 0.8258], ["Zr", 0.4815, 0.0176, 0.0727], ["O", 0.3467, 0.2496, 0.6771], ["O", 0.8324, 0.4924, 0.3787], ["O", 0.2686, 0.5591, 0.5823], ["O", 0.3445, 0.9167, 0.1927], ["O", 0.8922, 0.8821, 0.132]]}, "notes_on_the_results": {"known_limit": "Against 12 measured cases on GaN and SiC, ten of this method's conduction edges were within about 0.8 eV, as often high as low. MgO's was about 3 eV too low, and that of an oxide of Al and Ti 1.5 eV too high. So a change in the barrier for electrons between insulators was no better than predicting none. "}, "run_times": ["r²SCAN and HSE06 on the channel's crystal in our DFT code (8 atoms): 8 s on 16 vCPUs (Intel Xeon).", "melt, quench and vibrations of the glass with PET-MAD, 6 runs (99 atoms): 1,173 to 2,043 s each on 4 vCPUs (AMD EPYC, Intel Xeon).", "r²SCAN relaxation of the glass in our DFT code, 6 runs (99 atoms): 108 to 392 s each on 16 vCPUs (AMD EPYC).", "levels of the glass in our DFT code, once with HSE06 and twice with dielectric-dependent PBE0, 6 runs (99 atoms): 217 to 528 s each on 16 vCPUs (AMD EPYC, Intel Xeon).", "melt and quench of the insulator on the channel with PET-MAD, 10 runs (275 atoms): 702 to 2,005 s each on 16 vCPUs (AMD EPYC, Intel Xeon).", "r²SCAN relaxation of the stack in our DFT code, 10 runs (371 atoms): 228 to 626 s each on 16 vCPUs (AMD EPYC, Intel Xeon)."]}